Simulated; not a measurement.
{"formula": "C10H16N2O3S4", "space_group": "C2/c", "property": "spin–orbit splittings at the band edges", "method": {"name": "r²SCAN with spin–orbit coupling", "program": "dft", "known_error": "In our tests on 11 semiconductors with no atom heavier than tellurium, r²SCAN's split-off energies were typically 5% under the measured ones (in Carrier and Wei, arXiv:cond-mat/0403409), while its gaps are usually too narrow, and its spin splittings have had only one test against measurement (Sakano et al., arXiv:1205.3005)."}, "notes": ["The bands, and so the gap, were made self-consistent with spin–orbit coupling, with no atom moved.", "The crystal has an inversion, which with time reversal keeps every level twofold, so no band's spins are split.", "Coordinates of k are in the reciprocal axes of the conventional cell.", "The remaining notes are on the crystal's structure and ground state.", "In a crystal of molecules, the gap in r²SCAN+rVV10 was typically 35 to 45% narrower than by G₀W₀ in our tests."], "structure": {"cell": {"a": 24.985, "b": 3.951, "c": 14.796, "beta": 104.6}, "sites": [["C", "8f", 0.0712, 0.0185, 0], ["C", "8f", 0.1101, 0.1318, 0.0875], ["C", "8f", 0.1251, 0.3799, 0.2364], ["C", "8f", 0.1658, 0.0953, 0.1157], ["C", "8f", 0.2042, 0.0492, 0.5635], ["H", "8f", 0.0181, 0.2194, 0.1769], ["H", "8f", 0.0323, 0.1779, 0.7738], ["H", "8f", 0.0423, 0.1665, 0.5155], ["H", "8f", 0.0467, 0.229, 0.9632], ["H", "8f", 0.0935, 0.0999, 0.4539], ["H", "8f", 0.184, 0.0611, 0.489], ["H", "8f", 0.2175, 0.3047, 0.5874], ["H", "8f", 0.2416, 0.105, 0.073], ["O", "4e", 0, 0.9723, 0.25], ["O", "8f", 0.0344, 0.3741, 0.1365], ["N", "8f", 0.0891, 0.2892, 0.1555], ["S", "8f", 0.1114, 0.4255, 0.8284], ["S", "8f", 0.1898, 0.2517, 0.2289]], "relaxed_in": "r²SCAN+rVV10", "starting_structure": "a measured one from the Crystallography Open Database"}, "values": {"r²SCAN_gap_without_the_coupling_eV": 3.07, "r²SCAN_gap_with_the_coupling_eV": 3.07, "valence_top_at": "near k = (0.97, 0.42, −0.06)", "conduction_bottom_at": "near k = (0.97, 0.42, −0.06)", "valence_spin_splitting_meV": 0, "valence_spin_splitting_coefficient_α_eV_Å": 0, "conduction_spin_splitting_meV": 0, "conduction_spin_splitting_coefficient_α_eV_Å": 0}, "ground_state": {"method": "r²SCAN+rVV10", "program": "dft", "energy_above_hull_meV_per_atom": 243, "magnetic_order": "none"}, "notes_on_the_results": {"notes": ["Without the coupling, neither edge is a threefold level that lies clear of the other bands, so no split-off energy is given.", "The remaining notes are on the crystal's structure and ground state.", "Its volume ends 9% smaller than in the measured structure from which it began. The calculation leaves out thermal and zero-point expansion."]}, "run_times": {"this_property": ["r²SCAN single point, 2 runs (70 atoms): 9 s (60 k-points) and 19 s (20 k-points) on 16 vCPUs.", "r²SCAN single point with band energies, 3 runs (70 atoms, 20 k-points): from 15 s (bands at 11 k-points) to 43 s (bands at 51 k-points) on 16 vCPUs (Intel Xeon), summing to 77 s.", "r²SCAN+SOC single point with band energies (70 atoms, 20 k-points, with a search for the band edges over many further k-points): 1.7 min on 16 vCPUs (Intel Xeon).", "Together these used 55 vCPU-minutes."]}}